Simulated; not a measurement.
{"formula": "BaMg2Sn2O7", "space_group": "I4/mmm", "property": "dielectric response", "method": {"name": "r²SCAN perturbation theory, at 0 K", "program": "dft", "known_error": "In our tests against measurements, in r²SCAN, electronic permittivities of main-group and closed-shell compounds were typically 4% too high (65 crystals), and static ones under 20 were 4% off (85, mostly measured at room temperature)."}, "notes": ["The indices and the reflectance, at normal incidence, hold well below the gap and above the vibrations, and the polarisability is by Clausius and Mossotti's relation. A single permittivity is a mean over directions, and the single index and the reflectance follow from the mean electronic permittivity. The principal indices are listed lowest first, and the birefringence is their spread.", "Tensors have x along a and y in the plane of a and b, and a Born tensor is that of the atom at its site's listed position, with a row for each direction of the field. An element's sites are numbered in the structure's order.", "The listed frequencies are harmonic, at Γ and transverse, with each degenerate set given once. Stability away from Γ wasn't calculated.", "The values leave out spin–orbit coupling.", "The remaining notes are on the crystal's structure and ground state.", "The gap of an oxide of Zn, Cd, In or tetravalent Sn in r²SCAN is often half the real one."], "values": {"static_permittivity": 14.6, "electronic_permittivity": 3.83, "ionic_permittivity": 10.8, "refractive_index": 1.96, "principal_refractive_indices": [1.936, 1.968, 1.968], "birefringence": 0.032, "reflectance_below_the_gap": 0.105, "electronic_polarisability_Å3_per_formula_unit": 17.1, "static_permittivity_tensor": [[14.3, 0, 0], [0, 14.3, 0], [0, 0, 15.2]], "electronic_permittivity_tensor": [[3.87, 0, 0], [0, 3.87, 0], [0, 0, 3.75]], "born_charges_e": [{"site": "Ba", "mean": 2.62, "tensor": [[2.67, 0, 0], [0, 2.67, 0], [0, 0, 2.53]]}, {"site": "Mg", "mean": 2.1, "tensor": [[1.98, 0, 0], [0, 1.98, 0], [0, 0, 2.34]]}, {"site": "Sn", "mean": 4.24, "tensor": [[4.44, 0, 0], [0, 4.44, 0], [0, 0, 3.84]]}, {"site": "O1", "mean": -2.27, "tensor": [[-1.93, 0, 0], [0, -1.93, 0], [0, 0, -2.97]]}, {"site": "O2", "mean": -2.04, "tensor": [[-1.95, 0, 0], [0, -1.95, 0], [0, 0, -2.23]]}, {"site": "O3", "mean": -2.24, "tensor": [[-3.26, 0, 0], [0, -1.59, 0], [0, 0, -1.87]]}], "infrared_active_frequencies_cm-1": [112, 118, 203, 226, 262, 284, 332, 442, 596, 617, 743], "permittivity_that_each_adds": [1.51, 1.25, 0.19, 1.28, 2.24, 2.25, 0.04, 1.28, 0.23, 0.48, 0.05], "other_optical_frequencies_cm-1": [120, 214, 236, 258, 271, 281, 385, 430, 496, 571, 623], "highest_polar_longitudinal_frequency_cm-1": 776}, "structure": {"cell": {"a": 4.144, "c": 17.229}, "sites": [["Ba", "2a", 0, 0, 0], ["Mg", "4d", 0, 0.5, 0.25], ["Sn", "4e", 0, 0, 0.3826], ["O", "2b", 0, 0, 0.5], ["O", "4e", 0, 0, 0.2639], ["O", "8g", 0, 0.5, 0.1228]], "relaxed_in": "r²SCAN", "starting_structure": "a calculated one from the Alexandria database"}, "ground_state": {"method": "r²SCAN", "program": "dft", "energy_above_hull_meV_per_atom": 44, "magnetic_order": "none"}, "notes_on_the_results": {"notes": ["Of the 10.8 that the ions add to the mean permittivity, 2.25 comes from the vibration at 284 cm⁻¹ (kinetic energy 61% O and 33% Mg), 2.24 from that at 262 cm⁻¹ (88% O) and 1.51 from that at 112 cm⁻¹ (73% Ba and 11% Sn). The polar vibrations' mean frequency, weighted by what each adds and taken over inverse squares, is 187 cm⁻¹.", "The lowest optical vibration's kinetic energy is 73% Ba and 11% Sn, and the highest one's 95% O.", "The structure's symmetry forbids piezoelectricity."]}, "run_times": {"this_property": ["r²SCAN DFPT Γ-point phonons, permittivity and Born charges with their ground state (12 atoms, 100 k-points, further k-points of its own for the field's response): 13 s on 16 vCPUs (AMD EPYC)."]}}